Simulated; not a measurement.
{"material": "KTa₀.₂₅Nb₀.₇₅O₃/LaGaO₃ on SrTiO₃(001)", "family": "junctions of perovskite oxides", "design": {"substrate": "SrTiO3", "face": "001", "first": "KTa0.25Nb0.75O3", "second": "LaGaO3"}, "junction": "KTa₀.₂₅Nb₀.₇₅O₃/LaGaO₃ on SrTiO₃(001)", "structure": "perovskite", "substrate": "SrTiO₃", "face": "(001)", "method": {"program": "dft", "version": "0.2.0 for most permittivities and relaxations of superlattices", "settings": "PAW at 520 eV. Each layer is relaxed in r²SCAN as a strained bulk crystal. Its band edges are those of a dielectric-dependent hybrid, which is PBE0 with its share of exact exchange set once to the inverse of the layer's electronic permittivity in r²SCAN. r²SCAN adds the shifts from a finer k-mesh and from spin–orbit coupling. The potentials at the atoms of an r²SCAN superlattice line up the two layers, whose middles are held while the interfaces relax, and the barriers are the mean of its two interfaces'."}, "check_against_measurements": {"summary": "The barrier for holes was compared with five measured junctions (Schafranek et al., 2011; Treske et al., 2015; Baniecki et al., 2017; Kim et al., 2019; Hoffmann et al., 2026), which are too few for a verdict. Two of the five are photoemission values that their authors think 0.3 and 0.4 eV too small, and two more junctions were left out since laboratories disagree. Its mean error was 0.58 eV in a value, more than the measured values' mean size of 0.34 eV, and 0.43 eV in a change between two junctions, which beats predicting no change (0.73 eV) only through one of the five. Two barriers calculated as 1.1 eV were measured as 0.16 and 0.30 eV, and one calculated as −0.54 eV as 0.15 eV. HSE06, which hadn't been chosen beforehand, did better on the same five, with 0.37 eV in a value and 0.16 eV in a change. The barrier for electrons did worse than predicting no change, with a mean error of 1.2 eV on six junctions, whose values were derived from valence offsets and gaps, or from tunnelling fits that their authors call underestimates (Kim et al., 2017 and 2019; Cho et al., 2021). Alloys and the gaps are unchecked.", "properties": {"barrier for holes": {"bar": "missed, with too few cases, an error in a change of 0.43 eV, against a bar of 0.35 and 0.73 for predicting no change, and an error in a value of 0.58 eV, against a bar of 0.17", "least_change_taken_as_resolved": "0.75 eV"}}, "failed": {"barrier for electrons": "an error in a change of 0.83 eV, against a bar of 0.13 and 0.27 for predicting no change"}}, "warnings": "An alloy is one small ordered cell, the interfaces are undoped, and the atoms don't vibrate. Whether a layer could be grown, or would relax its strain, separate or take another structure, is untested. Each bulk layer keeps a centre of inversion, so a ferroelectric is calculated unpolarised. The superlattice's free planes can polarise. In five junctions with a titanate, barring their moves in the plane changed the r²SCAN line-up by up to 0.05 eV. Relaxed in the DFT code's r²SCAN, eleven alloys' lattice constants lay from 0.1% below to 0.8% above the interpolated ones, so an alloy's strains can be out by that much. Two B cations in equal amounts are in rock-salt order, whose gap may be far from a random alloy's. The layers share an AO plane at one interface and a BO₂ plane at the other, and the barriers are the mean of the two. Those planes leave no charge even where the cations' valences differ, so any electron gas is left out.", "definitions": "The barrier for electrons is the second layer's conduction edge less the first's, and that for holes is the first's valence edge less the second's. Of the four methods, the last is the result, and the only one that the check against measurements speaks of. The substrate only sets the lattice in the plane. Strain is positive under tension, against a lattice that in an alloy is interpolated linearly between calculated ones.", "barriers_from_the_first_layer_into_the_second_eV": {"r²SCAN": {"electrons": 2.481, "holes": -0.19}, "HSE06": {"electrons": 2.57, "holes": -0.138}, "dielectric-dependent hybrid": {"electrons": 2.588, "holes": 0.045}, "that hybrid with spin–orbit coupling": {"electrons": 2.611, "holes": 0.048}}, "calculated_alignment": "between straddling and staggered, as one barrier is under 0.1 eV", "layers": [{"material": "KTa₀.₂₅Nb₀.₇₅O₃", "is_an_ordered_model_of_an_alloy": true, "strains_along_the_cell_vectors_in_the_plane_percent": [-2.21, -2.21], "principal_strains_in_the_plane_percent": [-2.21, -2.21], "strain_along_the_growth_percent": 0.89, "mean_bonds_A": {"Ta–O": 1.973, "Nb–O": 1.974}, "mean_B_O_B_angles_degrees": {"in the plane": 180.0, "across the plane": 180.0}, "electronic_permittivity_r2scan": 5.43, "share_of_exact_exchange": 0.184, "orbitals_of_the_edges_r2scan": {"valence": {"O 2p": 0.999}, "conduction": {"Ta 5d": 0.012, "Nb 4d": 0.988}}, "gap_eV": {"r²SCAN": 2.067, "HSE06": 2.957, "dielectric-dependent hybrid": 3.143, "that hybrid with spin–orbit coupling": 3.118}, "structure_before_relaxing_A": {"symbols": ["O", "O", "O", "O", "O", "O", "O", "O", "O", "O", "O", "O", "Ta", "Nb", "Nb", "Nb", "K", "K", "K", "K"], "cell": [[5.524, 0.0, 0.0], [0.0, 5.524, 0.0], [0.0, 0.0, 8.096982]], "positions": [[1.2429, 1.5191, -0.202422], [4.0049, 1.2429, 0.202422], [1.5191, 4.2811, -0.202422], [4.2811, 4.0049, 0.202422], [0.276204, 0.0, 2.024245], [2.485796, 2.762, 2.024245], [1.2429, 1.5191, 4.250913], [4.0049, 1.2429, 3.846069], [1.5191, 4.2811, 4.250913], [4.2811, 4.0049, 3.846069], [-0.276204, 0.0, 6.072736], [3.038204, 2.762, 6.072736], [0.0, 0.0, 0.0], [2.762, 2.762, 0.0], [0.0, 0.0, 4.048491], [2.762, 2.762, 4.048491], [2.762, 0.0, 2.024245], [0.0, 2.762, 2.024245], [2.762, 0.0, 6.072736], [0.0, 2.762, 6.072736]]}, "structure_after_relaxing_A": {"symbols": ["O", "O", "O", "O", "O", "O", "O", "O", "O", "O", "O", "O", "Ta", "Nb", "Nb", "Nb", "K", "K", "K", "K"], "cell": [[5.524, 0.0, 0.0], [0.0, 5.524, 0.0], [-1.6e-05, -1.5e-05, 8.059906]], "positions": [[1.381105, 1.381789, 8.059885], [4.142201, 1.381126, 2.7e-05], [1.381783, 4.142859, 8.059879], [4.142879, 4.142196, 2.1e-05], [4e-05, 1e-06, 2.010601], [2.761947, 2.761992, 2.017287], [1.379913, 1.380607, 4.029972], [4.143381, 1.379917, 4.02993], [1.380603, 4.144068, 4.029976], [4.144071, 4.143378, 4.029933], [5.523944, -1.6e-05, 6.049305], [2.762037, 2.761993, 6.042619], [-0.0, 0.0, -0.0], [2.762, 2.762, -0.0], [-8e-06, -8e-06, 4.029953], [2.761992, 2.761992, 4.029953], [2.762004, -1.4e-05, 2.017676], [-1.6e-05, 2.761997, 2.017677], [2.76198, -1e-06, 6.04223], [0.0, 2.761988, 6.042229]]}}, {"material": "LaGaO₃", "is_an_ordered_model_of_an_alloy": false, "strains_along_the_cell_vectors_in_the_plane_percent": [0.27, 0.27], "principal_strains_in_the_plane_percent": [0.27, 0.27], "strain_along_the_growth_percent": -0.28, "mean_bonds_A": {"Ga–O": 1.982}, "mean_B_O_B_angles_degrees": {"in the plane": 160.0, "across the plane": 157.4}, "electronic_permittivity_r2scan": 4.63, "share_of_exact_exchange": 0.216, "orbitals_of_the_edges_r2scan": {"valence": {"O 2p": 0.932, "La 5p": 0.015, "La 5d": 0.04, "La 4f": 0.008}, "conduction": {"O 2s": 0.251, "O 2p": 0.09, "Ga 4s": 0.512, "La 5s": 0.013, "La 6s": 0.073, "La 5d": 0.052, "La 4f": 0.009}}, "gap_eV": {"r²SCAN": 4.358, "HSE06": 5.389, "dielectric-dependent hybrid": 5.776, "that hybrid with spin–orbit coupling": 5.777}, "structure_before_relaxing_A": {"symbols": ["O", "O", "O", "O", "O", "O", "O", "O", "O", "O", "O", "O", "Ga", "Ga", "Ga", "Ga", "La", "La", "La", "La"], "cell": [[5.524, 0.0, 0.0], [0.0, 5.524, 0.0], [0.0, 0.0, 7.777301]], "positions": [[1.2429, 1.5191, -0.194455], [4.0049, 1.2429, 0.194455], [1.5191, 4.2811, -0.194455], [4.2811, 4.0049, 0.194455], [0.276168, 0.0, 1.944325], [2.485832, 2.762, 1.944325], [1.2429, 1.5191, 4.083106], [4.0049, 1.2429, 3.694196], [1.5191, 4.2811, 4.083106], [4.2811, 4.0049, 3.694196], [-0.276168, 0.0, 5.832976], [3.038168, 2.762, 5.832976], [0.0, 0.0, 0.0], [2.762, 2.762, 0.0], [0.0, 0.0, 3.888651], [2.762, 2.762, 3.888651], [2.762, 0.0, 1.944325], [0.0, 2.762, 1.944325], [2.762, 0.0, 5.832976], [0.0, 2.762, 5.832976]]}, "structure_after_relaxing_A": {"symbols": ["O", "O", "O", "O", "O", "O", "O", "O", "O", "O", "O", "O", "Ga", "Ga", "Ga", "Ga", "La", "La", "La", "La"], "cell": [[5.524, 0.0, 0.0], [0.0, 5.524, 0.0], [0.0, 0.0, 7.768151]], "positions": [[1.249102, 1.516124, 7.479342], [4.011102, 1.245876, 0.288809], [1.512898, 4.278124, 7.479342], [4.274898, 4.007876, 0.288809], [0.384251, 0.051706, 1.942038], [2.377749, 2.813706, 1.942038], [1.249102, 1.516124, 4.172884], [4.011102, 1.245876, 3.595267], [1.512898, 4.278124, 4.172884], [4.274898, 4.007876, 3.595267], [5.139749, -0.051706, 5.826113], [3.146251, 2.710294, 5.826113], [0.0, -0.0, 0.0], [2.762, 2.762, 0.0], [0.0, -0.0, 3.884075], [2.762, 2.762, 3.884075], [2.792411, -0.119571, 1.942038], [-0.030411, 2.642429, 1.942038], [2.731589, 0.119571, 5.826113], [0.030411, 2.881571, 5.826113]]}}], "superlattice": {"thicknesses_A": {"KTa₀.₂₅Nb₀.₇₅O₃": 22.2, "LaGaO₃": 25.2}, "atoms_held": [1, 3, 6, 8, 11, 14, 17, 20, 23, 26, 29, 31, 34, 36, 39, 42, 45, 48, 51, 53, 56, 59, 63, 66, 70, 73, 76, 79, 82, 85, 89, 92, 95, 98, 102, 105, 108, 111, 115, 118], "structure_before_relaxing_A": {"symbols": ["O", "O", "O", "O", "O", "O", "O", "O", "O", "O", "O", "O", "O", "O", "O", "O", "O", "O", "O", "O", "O", "O", "O", "O", "O", "O", "O", "O", "O", "O", "O", "O", "O", "Ta", "Ta", "Ta", "Nb", "Nb", "Nb", "Nb", "Nb", "Nb", "Nb", "Nb", "K", "K", "K", "K", "K", "K", "K", "K", "K", "K", "K", "O", "O", "O", "O", "O", "O", "O", "O", "O", "O", "O", "O", "O", "O", "O", "O", "O", "O", "O", "O", "O", "O", "O", "O", "O", "O", "O", "O", "O", "O", "O", "O", "O", "O", "O", "O", "O", "O", "O", "Ga", "Ga", "Ga", "Ga", "Ga", "Ga", "Ga", "Ga", "Ga", "Ga", "Ga", "Ga", "Ga", "La", "La", "La", "La", "La", "La", "La", "La", "La", "La", "La", "La", "La"], "cell": [[5.524, 0.0, 0.0], [0.0, 5.524, 0.0], [-4.4e-05, -4.1e-05, 47.411232]], "positions": [[1.381077, 1.381763, 47.411211], [1.381105, 1.381789, 8.059885], [1.381089, 1.381774, 16.119791], [4.142185, 1.381111, 8.059933], [4.142169, 1.381096, 16.119839], [1.381755, 4.142833, 47.411205], [1.381783, 4.142859, 8.059879], [1.381767, 4.142844, 16.119785], [4.142863, 4.142181, 8.059927], [4.142847, 4.142166, 16.119833], [4e-05, 1e-06, 2.010601], [2.4e-05, 5.523986, 10.070507], [8e-06, 5.523971, 18.130413], [2.761947, 2.761992, 2.017287], [2.761931, 2.761977, 10.077193], [2.761915, 2.761962, 18.137099], [1.379913, 1.380607, 4.029972], [1.379897, 1.380592, 12.089878], [1.379881, 1.380577, 20.149784], [4.143381, 1.379917, 4.02993], [4.143365, 1.379902, 12.089836], [4.143349, 1.379887, 20.149742], [1.380603, 4.144068, 4.029976], [1.380587, 4.144053, 12.089882], [1.380571, 4.144038, 20.149788], [4.144071, 4.143378, 4.029933], [4.144055, 4.143363, 12.089839], [4.144039, 4.143348, 20.149745], [5.523944, 5.523984, 6.049305], [5.523928, 5.523969, 14.109211], [2.762037, 2.761993, 6.042619], [2.762021, 2.761978, 14.102525], [2.762005, 2.761963, 22.162431], [0.0, 0.0, 0.0], [5.523984, 5.523985, 8.059906], [5.523968, 5.52397, 16.119812], [2.761984, 2.761985, 8.059906], [2.761968, 2.76197, 16.119812], [5.523992, 5.523992, 4.029953], [5.523976, 5.523977, 12.089859], [5.52396, 5.523962, 20.149765], [2.761992, 2.761992, 4.029953], [2.761976, 2.761977, 12.089859], [2.76196, 2.761962, 20.149765], [2.762004, 5.523986, 2.017676], [2.761988, 5.523971, 10.077582], [2.761972, 5.523956, 18.137488], [5.523984, 2.761997, 2.017677], [5.523968, 2.761982, 10.077583], [5.523952, 2.761967, 18.137489], [2.76198, -1e-06, 6.04223], [2.761964, 5.523984, 14.102136], [0.0, 2.761988, 6.042229], [5.523984, 2.761973, 14.102135], [5.523968, 2.761958, 22.162041], [1.249058, 1.516083, 23.81797], [1.249058, 1.516083, 31.586121], [1.249058, 1.516083, 39.354272], [4.011058, 1.245835, 24.395588], [4.011058, 1.245835, 32.163739], [4.011058, 1.245835, 39.93189], [4.011102, 1.245876, 0.288809], [1.512854, 4.278083, 23.81797], [1.512854, 4.278083, 31.586121], [1.512854, 4.278083, 39.354272], [4.274854, 4.007835, 24.395588], [4.274854, 4.007835, 32.163739], [4.274854, 4.007835, 39.93189], [4.274898, 4.007876, 0.288809], [0.384207, 0.051665, 26.048817], [0.384207, 0.051665, 33.816968], [0.384207, 0.051665, 41.585119], [2.377705, 2.813665, 26.048817], [2.377705, 2.813665, 33.816968], [2.377705, 2.813665, 41.585119], [1.249058, 1.516083, 28.279663], [1.249058, 1.516083, 36.047814], [1.249058, 1.516083, 43.815965], [4.011058, 1.245835, 27.702046], [4.011058, 1.245835, 35.470197], [4.011058, 1.245835, 43.238348], [1.512854, 4.278083, 28.279663], [1.512854, 4.278083, 36.047814], [1.512854, 4.278083, 43.815965], [4.274854, 4.007835, 27.702046], [4.274854, 4.007835, 35.470197], [4.274854, 4.007835, 43.238348], [5.139705, 5.472253, 22.164741], [5.139705, 5.472253, 29.932892], [5.139705, 5.472253, 37.701043], [5.139705, 5.472253, 45.469194], [3.146207, 2.710253, 29.932892], [3.146207, 2.710253, 37.701043], [3.146207, 2.710253, 45.469194], [5.523956, 5.523959, 24.106779], [5.523956, 5.523959, 31.87493], [5.523956, 5.523959, 39.643081], [2.761956, 2.761959, 24.106779], [2.761956, 2.761959, 31.87493], [2.761956, 2.761959, 39.643081], [2.762, 2.762, 0.0], [5.523956, 5.523959, 27.990854], [5.523956, 5.523959, 35.759005], [5.523956, 5.523959, 43.527156], [2.761956, 2.761959, 27.990854], [2.761956, 2.761959, 35.759005], [2.761956, 2.761959, 43.527156], [2.792367, 5.404388, 26.048817], [2.792367, 5.404388, 33.816968], [2.792367, 5.404388, 41.585119], [5.493545, 2.642388, 26.048817], [5.493545, 2.642388, 33.816968], [5.493545, 2.642388, 41.585119], [2.731545, 0.11953, 22.164741], [2.731545, 0.11953, 29.932892], [2.731545, 0.11953, 37.701043], [2.731545, 0.11953, 45.469194], [0.030367, 2.88153, 29.932892], [0.030367, 2.88153, 37.701043], [0.030367, 2.88153, 45.469194]]}, "structure_after_relaxing_A": {"symbols": ["O", "O", "O", "O", "O", "O", "O", "O", "O", "O", "O", "O", "O", "O", "O", "O", "O", "O", "O", "O", "O", "O", "O", "O", "O", "O", "O", "O", "O", "O", "O", "O", "O", "Ta", "Ta", "Ta", "Nb", "Nb", "Nb", "Nb", "Nb", "Nb", "Nb", "Nb", "K", "K", "K", "K", "K", "K", "K", "K", "K", "K", "K", "O", "O", "O", "O", "O", "O", "O", "O", "O", "O", "O", "O", "O", "O", "O", "O", "O", "O", "O", "O", "O", "O", "O", "O", "O", "O", "O", "O", "O", "O", "O", "O", "O", "O", "O", "O", "O", "O", "O", "Ga", "Ga", "Ga", "Ga", "Ga", "Ga", "Ga", "Ga", "Ga", "Ga", "Ga", "Ga", "Ga", "La", "La", "La", "La", "La", "La", "La", "La", "La", "La", "La", "La", "La"], "cell": [[5.524, 0.0, 0.0], [0.0, 5.524, 0.0], [-4.4e-05, -4.1e-05, 47.411232]], "positions": [[1.405234, 1.371716, 47.15431], [1.381105, 1.381789, 8.059885], [1.386587, 1.368128, 16.104411], [4.142185, 1.381111, 8.059933], [4.146698, 1.38004, 16.132613], [1.356427, 4.142861, 47.14441], [1.381783, 4.142859, 8.059879], [1.372884, 4.129096, 16.107727], [4.142863, 4.142181, 8.059927], [4.136344, 4.141107, 16.122759], [0.087445, 0.006537, 2.006452], [2.4e-05, 5.523986, 10.070507], [0.030689, 5.512199, 18.128951], [2.688158, 2.776687, 2.040916], [2.761931, 2.761977, 10.077193], [2.723468, 2.761212, 18.134357], [1.370346, 1.386169, 4.059139], [1.379897, 1.380592, 12.089878], [1.237147, 1.508052, 20.201169], [4.147548, 1.381939, 4.001602], [4.143365, 1.379902, 12.089836], [3.938022, 1.161159, 20.142183], [1.373872, 4.160191, 4.062787], [1.380587, 4.144053, 12.089882], [1.590468, 4.340972, 20.304669], [4.148769, 4.160174, 4.004158], [4.144055, 4.143363, 12.089839], [4.311205, 3.963429, 20.078983], [5.509361, 5.529658, 6.055091], [5.523928, 5.523969, 14.109211], [2.772088, 2.765887, 6.06157], [2.762021, 2.761978, 14.102525], [2.891512, 2.735964, 22.092097], [-0.032537, 0.023894, 0.108715], [5.523984, 5.523985, 8.059906], [5.525012, 5.515997, 16.111356], [2.761984, 2.761985, 8.059906], [2.758624, 2.755055, 16.112875], [5.53036, 5.533027, 4.10626], [5.523976, 5.523977, 12.089859], [5.516337, 5.514267, 20.154716], [2.757508, 2.771585, 3.954998], [2.761976, 2.761977, 12.089859], [2.778197, 2.75241, 20.158054], [2.770139, 5.541617, 2.00998], [2.761988, 5.523971, 10.077582], [2.758581, 5.506993, 18.101953], [5.510705, 2.780661, 2.011597], [5.523968, 2.761982, 10.077583], [5.524572, 2.739508, 18.096771], [2.762861, 0.004593, 6.047753], [2.761964, 5.523984, 14.102136], [-0.001822, 2.766846, 6.04786], [5.523984, 2.761973, 14.102135], [5.544138, 2.749666, 22.272924], [1.505745, 1.265612, 23.974623], [1.249058, 1.516083, 31.586121], [1.251205, 1.512439, 39.358416], [4.154755, 1.356016, 24.328974], [4.011058, 1.245835, 32.163739], [4.012601, 1.243456, 39.925717], [4.18651, 1.442223, 0.015182], [1.443428, 4.16692, 23.980773], [1.512854, 4.278083, 31.586121], [1.511784, 4.272966, 39.355494], [4.106697, 4.18496, 24.308754], [4.274854, 4.007835, 32.163739], [4.273961, 4.004891, 39.924598], [4.104968, 4.198121, 0.000753], [0.324429, 0.037959, 26.077942], [0.384207, 0.051665, 33.816968], [0.369848, 0.044404, 41.56443], [2.430828, 2.781011, 26.076495], [2.377705, 2.813665, 33.816968], [2.397277, 2.813829, 41.576177], [1.223154, 1.553241, 28.25984], [1.249058, 1.516083, 36.047814], [1.193092, 1.557481, 43.754735], [3.985245, 1.220984, 27.741877], [4.011058, 1.245835, 35.470197], [3.966987, 1.187751, 43.266117], [1.557621, 4.320992, 28.261121], [1.512854, 4.278083, 36.047814], [1.561702, 4.326285, 43.764722], [4.328139, 3.965777, 27.717399], [4.274854, 4.007835, 35.470197], [4.32701, 3.956494, 43.275604], [5.340425, 5.510929, 22.097444], [5.148837, 5.467944, 29.938341], [5.139705, 5.472253, 37.701043], [5.249286, 5.515391, 45.435318], [3.141225, 2.716071, 29.940593], [3.146207, 2.710253, 37.701043], [3.060657, 2.719349, 45.431192], [5.562367, 5.500517, 24.13497], [5.523956, 5.523959, 31.87493], [5.520867, 5.519426, 39.629815], [2.756022, 2.741697, 24.135758], [2.761956, 2.761959, 31.87493], [2.765924, 2.757788, 39.633576], [2.764735, 2.787612, 0.052419], [5.515349, 5.53624, 27.999695], [5.523956, 5.523959, 35.759005], [5.541632, 5.510668, 43.489722], [2.779479, 2.773811, 27.999878], [2.761956, 2.761959, 35.759005], [2.744985, 2.750425, 43.515764], [2.760422, 5.46309, 26.064796], [2.792367, 5.404388, 33.816968], [2.789411, 5.388594, 41.570052], [5.517613, 2.693354, 26.008704], [5.493545, 2.642388, 33.816968], [5.499016, 2.627667, 41.570727], [2.791991, -0.018576, 22.411837], [2.733027, 0.133856, 29.934957], [2.731545, 0.11953, 37.701043], [2.766436, 0.072911, 45.445524], [0.03288, 2.892745, 29.92018], [0.030367, 2.88153, 37.701043], [-0.02238, 2.819373, 45.44576]]}}, "run_times": ["r²SCAN relaxation of a strained layer in the DFT code, 4 runs (20 atoms): 26 to 95 s each on 16 vCPUs (AMD EPYC, Intel Xeon).", "r²SCAN bands and permittivity of a strained layer in the DFT code, 2 runs (20 atoms): 72 to 78 s each on 16 vCPUs (AMD EPYC, Intel Xeon).", "r²SCAN, HSE06, dielectric-dependent hybrid and spin–orbit levels of a strained layer in the DFT code, 2 runs (20 atoms): 107 to 208 s each on 16 vCPUs (AMD EPYC, Intel Xeon).", "r²SCAN relaxation of the superlattice (120 atoms): 291 s on 16 vCPUs (Intel Xeon)."]}